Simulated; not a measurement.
{"formula": "La4Co2Ni", "space_group": "I-42d", "property": "plasma frequency and Fermi velocity", "method": {"name": "r²SCAN", "program": "The DFT code and BoltzTraP2 26.3.1", "known_error": "In our tests on 28 metals, its plasma frequencies missed the measured ones by 13% in the median and were mostly too high, most of all in the magnets Fe and FeSn, at 1.7 and 2.6 times the measured."}, "notes": ["BoltzTraP2 interpolated the bands from 163 irreducible k-points. The sums over the Fermi surface are at 300 K, without spin–orbit coupling. The plasma frequency is Drude's, unscreened. All electrons are taken to have one mean free path λ, which isn't calculated. Correlations that make electrons heavier are left out.", "The remaining notes are on the crystal's structure and ground state.", "r²SCAN puts the magnetic metals Cr, Fe and Co too low in energy beside many of their compounds, so one that has been made can seem unstable, most of all where that element is among its competing phases."], "structure": {"cell": {"a": 8.901, "c": 8.51}, "sites": [["La", "16e", 0.0531, 0.1974, 0.3313], ["Co", "8d", 0.3663, 0.25, 0.125], ["Ni", "4a", 0, 0, 0]], "relaxed_in": "r²SCAN", "starting_structure": "a calculated one from the Alexandria database"}, "values": {"plasma_frequency_eV": 1.58, "rms_fermi_velocity_1e5_m_per_s": 2.57, "resistivity_times_mean_free_path_1e-16_ohm_m2": 62.1, "lowest_plasma_frequency_eV": 1.35, "highest_plasma_frequency_eV": 1.68, "resistivity_times_mean_free_path_along_best_axis_1e-16_ohm_m2": 58.5, "resistivity_times_mean_free_path_along_worst_axis_1e-16_ohm_m2": 71.1}, "ground_state": {"method": "r²SCAN", "program": "dft", "energy_above_hull_meV_per_atom": 134, "magnetic_order": "none"}, "notes_on_the_results": {"notes": ["The plasma frequency is 1.68 eV in the ab plane and 1.35 along c, with a root mean square of 1.58. On their own k-mesh, these sums have 0.35 states per eV and atom at the Fermi level.", "The resistivity times λ is 58.5 × 10⁻¹⁶ Ω m² in the ab plane and 71.1 along c, with a harmonic mean of 62.1."]}, "run_times": {"this_property": ["r²SCAN single point with band energies, 5 runs (14 atoms, 192 k-points): from 36 s (bands at 30 k-points) to 2.0 min (bands at 320 k-points) on 16 vCPUs (Intel Xeon), summing to 5.8 min.", "BoltzTraP2, band interpolation and Boltzmann transport, 3 runs (14 atoms, 10 bands): from 3 s (30 irreducible k-points) to 4 s (163 irreducible k-points) on 4 vCPUs (AMD EPYC), summing to 10 s.", "Together these used 93 vCPU-minutes."]}}